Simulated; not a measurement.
{"formula": "La2MgCo9", "space_group": "R3m", "property": "magnetic moments under pressure", "method": {"name": "r²SCAN, from cells of slightly less and more volume with the shape and atoms relaxed, at 0 K", "program": "dft", "known_error": "In our tests of r²SCAN on three strongly magnetic metals, the net moment's fall with pressure was within 12% of the measured one in two of them, but three times too small in YFe₂, and in 29 crystals whose d ln m/d ln V was 1 or more, another meta-GGA found no magnetic order in half, and typically differed by a factor of two in the rest."}, "notes": ["The remaining notes are on the crystal's structure and ground state.", "r²SCAN puts the magnetic metals Cr, Fe and Co too low in energy beside many of their compounds, so one that has been made can seem unstable, most of all where that element is among its competing phases.", "r²SCAN can give a metal moments that are too large, or that the real one lacks, and can choose the wrong order."], "caution": "Some of these results are doubtful; see the notes after them.", "values": {"log_moment_slope_with_log_volume": 0.75, "hydrostatic_bulk_modulus_GPa": 106}, "structure": {"cell": {"a": 5.138, "c": 23.593}, "sites": [["La", "3a", 0, 0, 0], ["La", "3a", 0, 0, 0.1466], ["Mg", "3a", 0, 0, 0.2864], ["Co", "3a", 0, 0, 0.4721], ["Co", "3a", 0, 0, 0.6448], ["Co", "3a", 0, 0, 0.8149], ["Co", "9b", 0.1623, 0.8377, 0.5593], ["Co", "9b", 0.1703, 0.8297, 0.3955]], "relaxed_in": "r²SCAN", "starting_structure": "a guess, made by putting other elements into another crystal's structure, and relaxing or resizing it with learned potentials"}, "ground_state": {"method": "r²SCAN", "program": "dft", "energy_above_hull_meV_per_atom": 100, "magnetic_order": "ferromagnetic"}, "notes_on_the_results": {"notes": ["With 2% less and more volume (steps of 0.02 in ln V), and the shape and atoms relaxed, in the same magnetic order, the pressure changes by +2.22 and −2.03 GPa, which is a bulk modulus of 106 GPa. Each 1% of volume changes a by 0.37% and c by 0.27%.", "The integral of the spin density's size, which is 1.55 μB per atom, changes by −1.51% when squeezed and by +1.50% when stretched, so d ln m/d ln V is 0.75. The net moment changes by −0.151 and +0.158 μB per formula unit.", "Its elastic constants didn't settle whether the structure is mechanically stable, and these results are for it with its symmetry kept."]}, "run_times": {"this_property": ["r²SCAN relaxation in a fixed cell, 5 runs (12 atoms, 500 k-points, spin-polarised): from 49 s (2 steps) to 2.5 min (5 steps) on 16 vCPUs (Intel Xeon), summing to 7.3 min."]}}